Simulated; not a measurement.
{"formula": "TlAlBr4", "space_group": "P2/c", "property": "large polarons", "method": {"name": "r²SCAN+rVV10, by Fröhlich's model and Feynman's solution of it, from the band masses, the Born charges and the vibrations at Γ, with the response to a field in r²SCAN", "program": "dft", "known_error": "In our tests on six simple semiconductors and halides, the electrons' coupling lay within 20% of the value that follows from measurements in five (listed by Devreese, arXiv:cond-mat/0004497) and was half of it in CuCl (whose measured phonon we took from memory), and holes, edges of d or f bands and compounds of Pb, Bi or Po weren't tested."}, "notes": ["Spin–orbit coupling is left out. Where an edge is made of the levels of Tl or Br, other than s levels, it can change that carrier's mass severalfold, and the other values change with the mass.", "Masses are in electron masses, at the polar phonons' energy from each band edge, and α is the Fröhlich coupling. The model leaves out short-range forces, which can trap a carrier whatever its α.", "Here k is in the reciprocal vectors of the cell that is given.", "The remaining notes are on the crystal's structure and ground state.", "Without spin–orbit coupling, the gap in r²SCAN+rVV10 of a halide of Tl or Pb is typically about 10% too narrow.", "With spin–orbit coupling a gap in r²SCAN+rVV10 is usually too narrow, so it needn't be nearer the real one than the gap without."], "caution": "Some of these results are doubtful; see the notes after them.", "values": {"electron_frohlich_coupling": null, "electron_polaron_binding_meV": null, "electron_polaron_mass_m_e": null, "hole_frohlich_coupling": null, "hole_polaron_binding_meV": null, "hole_polaron_mass_m_e": null, "mean_longitudinal_polar_phonon_meV": null}, "structure": {"cell": {"a": 8.583, "b": 7.377, "c": 13.104, "beta": 106.31}, "sites": [["Tl", "2e", 0, 0.1061, 0.25], ["Tl", "2f", 0.5, 0.6372, 0.25], ["Al", "4g", 0.2885, 0.2162, 0.0468], ["Br", "4g", 0.1545, 0.4264, 0.123], ["Br", "4g", 0.2019, 0.2554, 0.864], ["Br", "4g", 0.2168, 0.0704, 0.5892], ["Br", "4g", 0.436, 0.2654, 0.3933]], "relaxed_in": "r²SCAN+rVV10", "starting_structure": "a calculated one from the Materials Project"}, "ground_state": {"method": "r²SCAN+rVV10", "program": "dft", "energy_above_hull_meV_per_atom": 0, "magnetic_order": "none"}, "notes_on_the_results": {"notes": ["A polar vibration is so soft that the coupling depends on small errors in the forces. The lowest polar one lies at 11 cm⁻¹, and its kinetic energy is 63% Br and 35% Tl. Adding (2.5 meV)² to the square of each vibration's energy changes the coupling by more than our limit of 8%.", "ε∞ is 3.38 and ε₀ is too large to be sure of, and 1/ε∞ − 1/ε₀, as a mean over directions, is 0.186. The longitudinal polar modes that screen most lie between 2 and 52 meV. One mean stands for them only roughly. Of all this, only ε∞ counts as a value.", "Electrons, at a point near k = (0, 0, 0.33): the conductivity mass is 0.73, and α uses ⟨√m⟩² = 1.2. Summed over the polar modes, α is 8.82, and with a mean phonon of 9 meV the length √(ħ/2mω) is 18.5 Å. The polaron is bound by 105 meV, and its mass is 75. With the band's anisotropy, the coupling is taken to add to the polaron's mass as α = 9.84 would in a round band. By direction and band, the masses run from about 0.57 to 15 or more, so one mass stands for them only roughly. The polaron's binding and mass are unsure, since so strongly coupled a carrier may well trap itself and hop, which a large polaron's model doesn't describe. None of these numbers for the electrons counts as a value, since they rest on that soft vibration, and since their band is so far from a parabola that the fitted conductivity mass may be far too light.", "Holes, at Γ: the conductivity mass is 2.2, and α uses ⟨√m⟩² = 2.6. Summed over the polar modes, α is 12.42, and with a mean phonon of 10 meV the length √(ħ/2mω) is 12.3 Å. The polaron is bound by 186 meV, and its mass is 2400. With the band's anisotropy, the coupling is taken to add to the polaron's mass as α = 16.11 would in a round band. By direction and band, the masses run from about 1.1 to 6.9 or more, so one mass stands for them only roughly. The polaron's binding and mass are unsure, since so strongly coupled a carrier may well trap itself and hop, which a large polaron's model doesn't describe. None of these numbers for the holes counts as a value, since they rest on that soft vibration.", "The lowest vibration at Γ, at 7 cm⁻¹, is too near zero to tell whether the crystal would distort."]}, "run_times": {"this_property": ["r²SCAN+rVV10 finite-difference Γ-point phonons with their ground state (24 atoms, 12 k-points): 2.4 min on 16 vCPUs (AMD EPYC).", "r²SCAN DFPT permittivity and Born charges with their ground state (24 atoms, 12 k-points, further k-points of its own for the field's response): 25 s on 16 vCPUs (AMD EPYC).", "r²SCAN+rVV10 single point with band energies, 2 runs (24 atoms, 12 k-points): 31 s (bands at 197 k-points) and 43 s (bands at 105 k-points) on 16 vCPUs (AMD EPYC).", "r²SCAN+rVV10 single point with band energies (24 atoms, 12 k-points, bands at 1 k-point): 11 s on 4 vCPUs (AMD EPYC).", "Together these used 65 vCPU-minutes."]}}